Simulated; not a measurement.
{"material": "amorphous SiO₂/largely crystalline HfO₂ with an oxide layer of 75% V and 25% Lu", "family": "dipole layers between amorphous silica and largely crystalline hafnia", "design": {"dopant": "Lu", "codopant": "V", "share": 75}, "added_cations_1e14_per_cm2": {"Lu": 1.81, "V": 5.44}, "method": "Learned potentials made this structure. NEP89 quenched the two films, and PET-MAD relaxed them, and then, with every mass set to 25 u, melted the middle of the stack at 5000 K, held it at 3200 K for 4.5 ps, cooled it to 1400 K in 9 ps and then to 100 K, and relaxed it. r²SCAN at 500 eV (PAW, Γ point, dipole correction) then relaxed it for up to 12 steps, towards 0.12 eV/Å. Atoms tagged 0 stayed where the potentials put them, and those tagged 2 moved as one body. The undoped stacks' and crystalline oxides' values were calculated beforehand in the DFT code, with the same PAW files. A threshold shift is the vacuum step of a blank, which is the same stack with a layer of HfO₂, less this stack's.", "check_against_measurements": "This method missed its check: for six elements, differences between mean shifts were 0.32 V off, where 0.25 was allowed and predicting no change gives 0.44. That supports a large change's direction, and not its size. The other quantities are unchecked. No measured shift was compared for Lu. No measured shift was compared for V.", "limits": "There is no silicon channel, gate metal or fixed charge, and the layer was put at the interface by hand. The potentials have no explicit long-range electrostatics. PET-MAD's energies favour large dipoles more than r²SCAN's do, so it probably exaggerates differences between layers. The slab's free faces can set its gap. The melt's height is fixed by an assumed volume for each oxide, which the added thickness mostly repeats.", "note": "This is one small glass. Its step scatters from glass to glass by 0.6 to 1.2 V, depending on the layer, so only the mean of many is a prediction. A state's shares are as the DFT code divides it among the atoms, and another division would give other shares.", "zero_of_the_shifts": "The blank only adds HfO₂ to HfO₂, which should shift nothing, yet its vacuum step lies 0.26 ± 0.05 V from that of the stack with no layer, for an unknown cause. So the zero of these shifts is unsure by about that much, and those from the blank were mostly more negative than the measured ones. This layer's mean shift is negative from the blank and positive from the stack with no layer, so the calculation doesn't show which way it moves a threshold.", "threshold_shift_of_all_cells_V": {"mean": -0.112, "standard_error": 0.066, "cells": 127, "mean_from_the_stack_with_no_layer": 0.15}, "r2SCAN": {"vacuum_step_hafnia_less_silica_eV": -1.64, "slab_gap_eV": 1.677, "highest_filled_state_shares": {"O": 0.93, "Si": 0.07, "Hf": 0.0, "V": 0.0, "Lu": 0.0}, "lowest_empty_state_shares": {"O": 0.24, "Si": 0.0, "Hf": 0.02, "V": 0.73, "Lu": 0.0}, "threshold_shift_V": 0.756, "largest_force_left_eV_per_angstrom": 0.082, "dopants": {"Lu": {"effective_coordination_number": 5.09, "oxygen_bond_angstrom": 2.195, "share_of_its_oxygens_on_Si": 0.09, "share_of_its_oxygens_on_Hf": 0.64}, "V": {"effective_coordination_number": 3.97, "oxygen_bond_angstrom": 1.73, "share_of_its_oxygens_on_Si": 0.04, "share_of_its_oxygens_on_Hf": 0.61}}, "Si_O_Si_bridges": 46, "oxygens_on_one_Si": 3, "O_O_bonds": 0}, "structure_from_the_learned_potentials": {"cell_angstrom": [10.5, 10.5, 30.0], "elements": "O Si O O O O Si O O O Si O O Si O O Si Si Si O O Si O O O Si Si O Si O O O Si O O Si Si O O Si O Si O Si O O O O Si Si O O Si O O Si O O Si O O O O O O O Si O O O Si O O O Hf O O O O O Hf O O Hf O O Hf O O O Hf O O O Hf O O O Hf O Hf O O O O O O O O O O O Hf O O Hf Hf Hf O O Hf O O Hf Hf Hf Hf Hf Hf Hf O O O Hf Hf Hf O O O O O O Hf O V O O O V O O O O O O Lu O O O O V O Lu O V O O O V V", "tags": "01001000101100110111010010110011010010011000100000010010000101110110111111221222111211221221211221211122211212222211212222212122211111112111121211111111111111111111111111", "positions_angstrom": [[7.891, 5.193, 6.476], [9.361, 1.785, 10.532], [6.822, 0.282, 8.205], [1.609, 0.13, 8.156], [1.854, 1.673, 10.441], [0.536, 1.276, 6.034], [8.693, 3.921, 7.14], [8.406, 7.182, 8.177], [3.452, 9.168, 12.112], [0.491, 7.145, 8.069], [8.891, 4.672, 10.259], [7.828, 1.723, 10.018], [2.058, 3.404, 5.526], [9.74, 7.282, 9.116], [9.778, 6.062, 10.216], [7.004, 8.852, 10.08], [4.563, 2.6, 8.414], [2.242, 8.233, 12.62], [3.232, 5.355, 11.544], [7.421, 5.055, 10.806], [5.439, 8.671, 7.909], [9.929, 9.359, 11.423], [3.94, 5.146, 5.387], [1.858, 6.798, 5.796], [2.728, 5.534, 9.993], [4.308, 0.776, 6.086], [6.421, 5.633, 11.966], [0.776, 8.777, 12.135], [6.03, 9.64, 9.059], [7.02, 7.79, 6.003], [5.97, 9.832, 12.292], [3.94, 1.245, 12.006], [7.302, 1.797, 8.472], [9.875, 8.688, 9.92], [4.41, 7.724, 5.641], [0.564, 7.515, 6.473], [7.033, 8.723, 11.712], [9.622, 7.086, 5.845], [4.414, 2.258, 5.337], [3.147, 2.386, 11.146], [9.826, 0.513, 11.448], [1.221, 1.483, 8.958], [6.127, 2.892, 8.512], [3.434, 6.524, 6.123], [6.764, 4.891, 13.325], [3.928, 3.719, 7.46], [5.436, 10.142, 5.728], [4.317, 1.161, 7.677], [8.194, 6.815, 6.596], [3.628, 3.622, 5.871], [8.135, 2.38, 7.188], [4.48, 8.22, 15.878], [0.884, 2.815, 6.455], [3.536, 6.479, 7.733], [10.132, 1.507, 9.139], [1.424, 10.497, 6.534], [8.848, 4.271, 8.7], [2.868, 0.084, 5.798], [5.616, 8.594, 6.292], [2.223, 8.493, 14.262], [0.703, 9.109, 6.215], [6.588, 7.239, 12.117], [2.808, 3.798, 11.922], [4.852, 10.265, 10.008], [10.112, 3.799, 6.366], [4.056, 2.794, 9.898], [2.834, 6.87, 9.113], [1.507, 2.741, 7.971], [4.844, 5.432, 11.565], [8.566, 8.923, 12.203], [4.532, 10.256, 11.612], [2.652, 8.248, 9.718], [2.193, 7.154, 16.722], [0.115, 8.807, 16.896], [10.071, 0.622, 23.134], [8.324, 10.006, 22.847], [2.52, 3.337, 20.396], [6.572, 9.684, 24.658], [8.322, 7.282, 22.655], [8.319, 2.032, 22.647], [8.368, 5.703, 17.223], [0.333, 1.708, 16.011], [8.742, 10.167, 18.471], [4.82, 8.536, 24.236], [10.24, 6.094, 21.051], [9.147, 3.891, 16.479], [1.32, 8.538, 24.239], [1.32, 4.759, 22.849], [3.146, 0.872, 20.988], [4.82, 10.007, 22.844], [8.32, 3.283, 24.233], [6.751, 0.703, 21.05], [8.321, 4.757, 22.847], [6.932, 8.41, 20.382], [5.293, 6.907, 17.294], [3.072, 1.991, 24.603], [3.075, 7.242, 24.612], [7.699, 1.546, 16.37], [6.571, 5.871, 23.138], [9.801, 0.917, 20.988], [8.313, 6.853, 20.328], [1.611, 4.192, 15.212], [4.818, 4.759, 22.848], [6.567, 7.243, 24.606], [6.57, 1.991, 24.601], [2.958, 6.039, 21.049], [4.818, 0.625, 18.991], [4.817, 7.283, 22.652], [1.294, 6.997, 19.134], [4.818, 2.033, 22.647], [10.067, 1.99, 24.606], [1.32, 10.008, 22.846], [3.07, 0.622, 23.132], [1.317, 7.285, 22.657], [6.954, 6.524, 18.518], [8.543, 2.8, 20.523], [8.322, 8.535, 24.238], [5.156, 1.834, 20.506], [3.069, 9.684, 24.659], [1.317, 2.035, 22.649], [4.819, 3.283, 24.233], [10.072, 9.682, 24.662], [10.068, 7.24, 24.615], [1.342, 5.051, 20.259], [10.07, 5.873, 23.141], [1.232, 1.661, 20.556], [1.319, 3.286, 24.235], [6.572, 0.62, 23.131], [3.069, 5.874, 23.14], [8.221, 9.949, 20.263], [9.633, 8.562, 20.718], [1.214, 10.033, 19.616], [6.435, 6.002, 20.994], [6.246, 4.558, 19.375], [4.752, 7.306, 20.423], [3.328, 9.948, 19.032], [6.57, 4.432, 24.661], [2.602, 9.824, 17.041], [8.357, 4.698, 19.542], [6.531, 3.395, 21.035], [4.638, 8.364, 18.611], [10.07, 4.431, 24.663], [1.124, 8.196, 20.7], [3.068, 4.432, 24.663], [0.377, 7.28, 17.422], [1.941, 1.682, 18.58], [4.379, 5.391, 16.151], [9.553, 3.356, 11.017], [0.025, 3.243, 15.406], [1.886, 4.505, 18.298], [9.381, 6.995, 18.482], [10.174, 6.269, 16.274], [9.498, 2.177, 18.525], [4.608, 3.277, 19.103], [0.03, 3.417, 20.625], [6.173, 4.463, 15.181], [6.922, 6.375, 16.0], [6.866, 4.121, 17.307], [7.093, 2.333, 19.014], [4.278, 3.505, 14.447], [2.828, 8.505, 15.913], [4.632, 5.859, 18.962], [0.085, 0.343, 17.706], [2.556, 6.611, 12.388], [2.891, 3.172, 18.56], [3.442, 2.879, 16.827], [9.903, 3.095, 13.963], [3.18, 8.654, 20.663], [8.073, 2.57, 17.519], [3.292, 4.072, 15.623]]}, "structure_after_r2SCAN": {"cell_angstrom": [10.5, 10.5, 30.0], "elements": "O Si O O O O Si O O O Si O O Si O O Si Si Si O O Si O O O Si Si O Si O O O Si O O Si Si O O Si O Si O Si O O O O Si Si O O Si O O Si O O Si O O O O O O O Si O O O Si O O O Hf O O O O O Hf O O Hf O O Hf O O O Hf O O O Hf O O O Hf O Hf O O O O O O O O O O O Hf O O Hf Hf Hf O O Hf O O Hf Hf Hf Hf Hf Hf Hf O O O Hf Hf Hf O O O O O O Hf O V O O O V O O O O O O Lu O O O O V O Lu O V O O O V V", "tags": "01001000101100110111010010110011010010011000100000010010000101110110111111221222111211221221211221211122211212222211212222212122211111112111121211111111111111111111111111", "positions_angstrom": [[7.891, 5.193, 6.476], [9.354, 1.783, 10.539], [6.822, 0.282, 8.205], [1.609, 0.13, 8.156], [1.848, 1.658, 10.442], [0.536, 1.276, 6.034], [8.693, 3.921, 7.14], [8.406, 7.182, 8.177], [3.41, 9.108, 12.137], [0.491, 7.145, 8.069], [8.889, 4.672, 10.255], [7.824, 1.732, 10.017], [2.058, 3.404, 5.526], [9.74, 7.282, 9.116], [9.771, 6.066, 10.216], [6.977, 8.817, 10.082], [4.563, 2.6, 8.414], [2.186, 8.132, 12.53], [3.166, 5.303, 11.401], [7.41, 5.034, 10.786], [5.439, 8.671, 7.909], [9.888, 9.34, 11.406], [3.94, 5.146, 5.387], [1.858, 6.798, 5.796], [2.539, 5.427, 9.89], [4.308, 0.776, 6.086], [6.296, 5.578, 11.848], [0.736, 8.741, 12.092], [6.03, 9.64, 9.059], [7.02, 7.79, 6.003], [5.93, 9.749, 12.3], [3.928, 1.174, 11.99], [7.302, 1.797, 8.472], [9.843, 8.7, 9.892], [4.41, 7.724, 5.641], [0.564, 7.515, 6.473], [6.997, 8.649, 11.709], [9.622, 7.086, 5.845], [4.414, 2.258, 5.337], [3.157, 2.333, 11.144], [9.789, 0.49, 11.441], [1.221, 1.483, 8.958], [6.127, 2.892, 8.512], [3.434, 6.524, 6.123], [6.384, 4.676, 13.156], [3.928, 3.719, 7.46], [5.436, 10.142, 5.728], [4.317, 1.161, 7.677], [8.194, 6.815, 6.596], [3.628, 3.622, 5.871], [8.135, 2.38, 7.188], [4.307, 7.558, 15.787], [0.884, 2.815, 6.455], [3.536, 6.479, 7.733], [10.132, 1.514, 9.149], [1.424, 10.497, 6.534], [8.848, 4.271, 8.7], [2.868, 0.084, 5.798], [5.616, 8.594, 6.292], [2.104, 8.218, 14.198], [0.703, 9.109, 6.215], [6.567, 7.156, 12.13], [2.845, 3.762, 11.904], [4.827, 10.217, 10.009], [10.112, 3.799, 6.366], [4.064, 2.754, 9.902], [2.734, 6.801, 9.079], [1.507, 2.741, 7.971], [4.768, 5.502, 11.257], [8.533, 8.872, 12.184], [4.497, 10.176, 11.61], [2.598, 8.142, 9.779], [1.966, 6.503, 16.493], [-0.115, 8.097, 16.758], [9.855, -0.131, 23.005], [8.108, 9.253, 22.718], [2.311, 2.596, 20.27], [6.356, 8.931, 24.53], [8.106, 6.53, 22.526], [8.103, 1.28, 22.519], [8.195, 5.0, 17.084], [0.198, 0.982, 15.894], [8.538, 9.388, 18.371], [4.604, 7.784, 24.107], [10.045, 5.363, 20.915], [9.091, 3.182, 16.475], [1.104, 7.786, 24.111], [1.104, 4.007, 22.721], [2.922, 0.124, 20.858], [4.604, 9.254, 22.716], [8.104, 2.531, 24.105], [6.547, -0.021, 20.918], [8.105, 4.005, 22.719], [6.731, 7.655, 20.262], [5.118, 6.231, 17.182], [2.856, 1.238, 24.474], [2.859, 6.49, 24.483], [7.695, 0.78, 16.288], [6.355, 5.118, 23.01], [9.58, 0.174, 20.872], [8.104, 6.106, 20.187], [1.458, 3.461, 15.079], [4.602, 4.006, 22.719], [6.351, 6.49, 24.478], [6.354, 1.239, 24.472], [2.736, 5.283, 20.911], [4.63, -0.113, 18.889], [4.601, 6.531, 22.523], [1.103, 6.278, 18.97], [4.602, 1.28, 22.519], [9.851, 1.237, 24.478], [1.104, 9.255, 22.718], [2.854, -0.131, 23.004], [1.101, 6.533, 22.528], [6.774, 5.778, 18.403], [8.33, 2.066, 20.408], [8.106, 7.783, 24.109], [4.943, 1.106, 20.386], [2.853, 8.932, 24.531], [1.101, 1.282, 22.521], [4.603, 2.531, 24.104], [9.856, 8.93, 24.534], [9.852, 6.488, 24.487], [1.125, 4.304, 20.12], [9.854, 5.121, 23.012], [1.006, 0.924, 20.426], [1.103, 2.533, 24.107], [6.356, -0.132, 23.003], [2.853, 5.121, 23.011], [8.01, 9.198, 20.157], [9.419, 7.814, 20.608], [0.988, 9.302, 19.497], [6.217, 5.246, 20.859], [6.057, 3.81, 19.21], [4.531, 6.543, 20.299], [3.129, 9.223, 18.968], [6.354, 3.679, 24.532], [2.399, 9.147, 16.999], [8.164, 3.959, 19.416], [6.317, 2.655, 20.897], [4.445, 7.642, 18.532], [9.854, 3.678, 24.535], [0.904, 7.444, 20.567], [2.852, 3.679, 24.534], [0.189, 6.57, 17.264], [1.741, 0.951, 18.447], [4.191, 4.716, 16.019], [9.549, 3.358, 11.023], [-0.124, 2.52, 15.319], [1.654, 3.757, 18.165], [9.196, 6.265, 18.349], [9.97, 5.571, 16.111], [9.334, 1.43, 18.458], [4.398, 2.548, 18.981], [-0.178, 2.681, 20.526], [5.979, 3.9, 14.953], [6.744, 5.717, 15.893], [6.719, 3.397, 17.096], [6.903, 1.654, 18.857], [4.146, 2.795, 14.339], [2.665, 7.905, 15.816], [4.447, 5.128, 18.802], [-0.142, -0.403, 17.583], [2.499, 6.524, 12.277], [2.678, 2.433, 18.44], [3.272, 2.184, 16.722], [9.649, 2.402, 13.915], [2.959, 7.898, 20.568], [7.955, 1.87, 17.407], [3.136, 3.367, 15.503]]}, "run_times": ["melt and quench of 2 cells with the learned potential PET-MAD, 64 runs (170 atoms): 2,165 to 5,495 s each on 4 vCPUs (AMD EPYC, Intel Xeon).", "r²SCAN relaxation, 128 runs (170 atoms): 115 to 897 s each on 16 vCPUs (AMD EPYC, Intel Xeon).", "HSE06 single point, 4 runs (170 atoms): 672 to 1,406 s each on 16 vCPUs (AMD EPYC, Intel Xeon)."]}